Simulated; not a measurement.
{"formula": "HgGa2S4", "space_group": "I-4", "property": "surface energy and band edges", "of": {"face": "(1 0 1)", "terminations": ["S, with Ga at 0.56 Å beneath it as cut", "Hg, with S at 0.65 Å and S at 2.01 Å beneath it as cut"]}, "method": {"name": "r²SCAN on a slab", "program": "dft"}, "notes": ["The cut breaks 6.1 Hg–S (2.56 Å) and 3.1 Ga–S (2.29 Å) bonds per nm², for the two new faces together.", "The slab's two sides differ, so its energy and stress are their means, and any pair of numbers is in the order of the terminations.", "The slab is bare and stoichiometric. A learned potential (PET-OMat) chose its cut.", "The values leave out spin–orbit coupling.", "The remaining notes are on the crystal's structure and ground state.", "The gap in r²SCAN is typically 20 to 30% too narrow, by our tests."], "caution": "Some of these results are doubtful; see the notes after them.", "values": {"mean_surface_energy_J_per_m2": null, "ionisation_energy_eV": null, "electron_affinity_eV": null}, "structure": {"cell": {"a": 5.588, "c": 10.26}, "sites": [["Hg", "2a", 0, 0, 0], ["Ga", "2b", 0, 0, 0.5], ["Ga", "2c", 0, 0.5, 0.25], ["S", "8g", 0.2306, 0.2269, 0.6365]], "relaxed_in": "r²SCAN", "starting_structure": "a measured one from the Crystallography Open Database", "slab": {"atoms": 35, "thickness_A": 24.5, "surface_cell": {"a": 5.59, "b": 6.48, "gamma": 115.6}}}, "ground_state": {"method": "r²SCAN", "program": "dft", "energy_above_hull_meV_per_atom": 0, "magnetic_order": "none"}, "notes_on_the_results": {"notes": ["As cut, the slab has an electric field inside, from a polar cut or from charge that passes between its sides, and it wasn't relaxed. Another termination of this face needn't have one. Such a field tilts a slab's levels, and makes its energy depend on its thickness. So its figures are unreliable, and none is given as a value.", "The remaining notes are on the crystal's structure and ground state.", "Learned potentials relaxed some other structures of this formula and put them higher, and DFT didn't calculate them, so one may still be lower."], "on_the_method": {"known_error": "None applies, since it gives no value."}}, "run_times": {"this_property": ["The learned potential PET-OMat, first guess at the structure, which DFT may not use (7 atoms): 12 s on 4 vCPUs (AMD EPYC).", "The learned potential PET-OMat, screening and relaxations of candidate slabs, 4 runs (at most 128 atoms): from 66 s (1 face) to 7.8 min (13 faces) on 16 vCPUs (AMD EPYC), summing to 12 min.", "r²SCAN single point, 14 runs: from 15 s (35 atoms, 16 k-points, cell with vacuum) to 2.0 min (42 atoms, 81 k-points, cell with vacuum) on 16 vCPUs (AMD EPYC), summing to 12 min.", "r²SCAN single point, 7 runs: from 9 s (7 atoms, 112 k-points) to 42 s (28 atoms, 8 k-points, cell with vacuum) on 4 vCPUs (AMD EPYC), summing to 2.2 min.", "r²SCAN relaxation in a fixed cell, 4 runs (6 k-points, cell with vacuum): from 18 s (28 atoms, 5 steps) to 2.2 min (84 atoms, 9 steps) on 16 vCPUs (AMD EPYC), summing to 3.8 min.", "r²SCAN single point with band energies, 2 runs (cell with vacuum): 45 s (42 atoms, 8 k-points, bands at 18 k-points) and 1.9 min (84 atoms, 6 k-points, bands at 14 k-points) on 16 vCPUs (AMD EPYC).", "r²SCAN single point with band energies (7 atoms, 4×4×4 k-mesh, bands at 1 k-point): 6 s on 4 vCPUs (AMD EPYC).", "HSE06 single point with band energies (7 atoms, 4×4×4 k-mesh, bands at 1 k-point): 31 s on 16 vCPUs (Intel Xeon).", "HSE06 single point (28 atoms, 6 k-points, cell with vacuum): 49 s on 16 vCPUs (AMD EPYC).", "Together these used 8.6 vCPU-hours.", "These runs were for 6 cuts of its faces together."]}}